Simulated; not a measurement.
{"series": "an adatom's exchange into the top layer, as the crystal changes (dopant: Ge; its sublattice: cation sites; face: (11-20); cover: none)", "what_changes": "the crystal", "about": "These values are gathered from the members' own records, and the series may have further members that aren't given here. A pair of members is compared in the methods that have both. The methods disagree on it if two put it in opposite orders, each by more than any stated margin, and it's otherwise too close to tell if one is within that margin. Signs are counted likewise. A percentage is null where the mean size is within the margin. Agreement between methods doesn't show that they're right.", "quantities": [{"quantity": "the barrier from the lowest earlier minimum on the surface to the saddle, in eV", "methods_and_checks": ["Plane-wave PAW DFT on slabs in the DFT code, with no zero-point terms. A learned potential proposed the structures, r²SCAN+rVV10 converged them, and any other method is a single point on those. This sort of step hasn't been checked against measurements. Where 17 of our saddles' energies from the gas were set against experiments, mostly for small molecules on silicon and metals, r²SCAN+rVV10 was off by 0.38 eV on average (70% of their mean size), and too low in 16. On the same structures the error was 0.30 eV (55%) in rev-vdW-DF2, 0.28 eV (51%) in RPBE. RPBE has no dispersion term, so can put a state that dispersion binds, as it does a large adsorbed molecule, far too high. The methods' agreement is therefore also counted without it."], "members": [{"member": "AlN", "note": "Its own record lists a doubt. ", "r²SCAN+rVV10": 2.63, "HSE06-D3(BJ)": 2.67, "rev-vdW-DF2": 2.53, "RPBE": 2.5}, {"member": "GaN", "r²SCAN+rVV10": 1.27, "HSE06-D3(BJ)": 1.32, "rev-vdW-DF2": 1.11, "RPBE": 1.07, "ωB97M-V": 1.32}, {"member": "InN", "r²SCAN+rVV10": 0.76, "HSE06-D3(BJ)": 0.78, "rev-vdW-DF2": 0.68, "RPBE": 0.64}], "agreement": {"margin": 0.03, "all methods but RPBE": {"on_each_member's_sign": {"agree": 3, "disagree": 0}, "on_each_pair's_order": {"agree": 3, "disagree": 0}}, "all methods": {"on_each_member's_sign": {"agree": 3, "disagree": 0}, "on_each_pair's_order": {"agree": 3, "disagree": 0}}, "HSE06-D3(BJ) against r²SCAN+rVV10": {"on_each_member's_sign": {"agree": 3, "disagree": 0}, "on_each_pair's_order": {"agree": 3, "disagree": 0}, "mean_difference": 0.0367, "mean_absolute_difference_as_percent_of_the_mean_size": 2.4, "mean_absolute_difference_in_changes_between_members_as_percent_of_their_mean_size": 1.6}, "rev-vdW-DF2 against r²SCAN+rVV10": {"on_each_member's_sign": {"agree": 3, "disagree": 0}, "on_each_pair's_order": {"agree": 3, "disagree": 0}, "mean_difference": -0.113, "mean_absolute_difference_as_percent_of_the_mean_size": 7.3, "mean_absolute_difference_in_changes_between_members_as_percent_of_their_mean_size": 4.3}, "RPBE against r²SCAN+rVV10": {"on_each_member's_sign": {"agree": 3, "disagree": 0}, "on_each_pair's_order": {"agree": 3, "disagree": 0}, "mean_difference": -0.15, "mean_absolute_difference_as_percent_of_the_mean_size": 9.7, "mean_absolute_difference_in_changes_between_members_as_percent_of_their_mean_size": 4.3}}}, {"quantity": "the largest rise on the whole way from the reactants to the products, any desorption included, in eV", "methods_and_checks": ["Plane-wave PAW DFT on slabs in the DFT code, with no zero-point terms. A learned potential proposed the structures, r²SCAN+rVV10 converged them, and any other method is a single point on those. This sort of step hasn't been checked against measurements. Where 17 of our saddles' energies from the gas were set against experiments, mostly for small molecules on silicon and metals, r²SCAN+rVV10 was off by 0.38 eV on average (70% of their mean size), and too low in 16. On the same structures the error was 0.30 eV (55%) in rev-vdW-DF2, 0.28 eV (51%) in RPBE. RPBE has no dispersion term, so can put a state that dispersion binds, as it does a large adsorbed molecule, far too high. The methods' agreement is therefore also counted without it."], "members": [{"member": "AlN", "note": "Its own record lists a doubt. ", "r²SCAN+rVV10": 2.63, "HSE06-D3(BJ)": 2.67, "rev-vdW-DF2": 2.53, "RPBE": 2.5}, {"member": "GaN", "r²SCAN+rVV10": 1.27, "HSE06-D3(BJ)": 1.32, "rev-vdW-DF2": 1.11, "RPBE": 1.07, "ωB97M-V": 1.32}, {"member": "InN", "r²SCAN+rVV10": 0.76, "HSE06-D3(BJ)": 0.78, "rev-vdW-DF2": 0.68, "RPBE": 0.64}], "agreement": {"margin": 0.03, "all methods but RPBE": {"on_each_member's_sign": {"agree": 3, "disagree": 0}, "on_each_pair's_order": {"agree": 3, "disagree": 0}}, "all methods": {"on_each_member's_sign": {"agree": 3, "disagree": 0}, "on_each_pair's_order": {"agree": 3, "disagree": 0}}, "HSE06-D3(BJ) against r²SCAN+rVV10": {"on_each_member's_sign": {"agree": 3, "disagree": 0}, "on_each_pair's_order": {"agree": 3, "disagree": 0}, "mean_difference": 0.0367, "mean_absolute_difference_as_percent_of_the_mean_size": 2.4, "mean_absolute_difference_in_changes_between_members_as_percent_of_their_mean_size": 1.6}, "rev-vdW-DF2 against r²SCAN+rVV10": {"on_each_member's_sign": {"agree": 3, "disagree": 0}, "on_each_pair's_order": {"agree": 3, "disagree": 0}, "mean_difference": -0.113, "mean_absolute_difference_as_percent_of_the_mean_size": 7.3, "mean_absolute_difference_in_changes_between_members_as_percent_of_their_mean_size": 4.3}, "RPBE against r²SCAN+rVV10": {"on_each_member's_sign": {"agree": 3, "disagree": 0}, "on_each_pair's_order": {"agree": 3, "disagree": 0}, "mean_difference": -0.15, "mean_absolute_difference_as_percent_of_the_mean_size": 9.7, "mean_absolute_difference_in_changes_between_members_as_percent_of_their_mean_size": 4.3}}}, {"quantity": "the reaction energy, in eV", "methods_and_checks": ["Plane-wave PAW DFT on slabs in the DFT code, with no zero-point terms. A learned potential proposed the structures, r²SCAN+rVV10 converged them, and any other method is a single point on those. This sort of step hasn't been checked against measurements. Where 17 of our saddles' energies from the gas were set against experiments, mostly for small molecules on silicon and metals, r²SCAN+rVV10 was off by 0.38 eV on average (70% of their mean size), and too low in 16. On the same structures the error was 0.30 eV (55%) in rev-vdW-DF2, 0.28 eV (51%) in RPBE. RPBE has no dispersion term, so can put a state that dispersion binds, as it does a large adsorbed molecule, far too high. The methods' agreement is therefore also counted without it."], "members": [{"member": "AlN", "note": "Its own record lists a doubt. ", "r²SCAN+rVV10": 1.18, "HSE06-D3(BJ)": 1.12, "rev-vdW-DF2": 1.14, "RPBE": 1.15}, {"member": "GaN", "r²SCAN+rVV10": -0.51, "HSE06-D3(BJ)": -0.56, "rev-vdW-DF2": -0.53, "RPBE": -0.52, "ωB97M-V": -0.56}, {"member": "InN", "r²SCAN+rVV10": -1.57, "HSE06-D3(BJ)": -1.66, "rev-vdW-DF2": -1.44, "RPBE": -1.44}], "agreement": {"margin": 0.03, "all methods but RPBE": {"on_each_member's_sign": {"agree": 3, "disagree": 0}, "on_each_pair's_order": {"agree": 3, "disagree": 0}}, "all methods": {"on_each_member's_sign": {"agree": 3, "disagree": 0}, "on_each_pair's_order": {"agree": 3, "disagree": 0}}, "HSE06-D3(BJ) against r²SCAN+rVV10": {"on_each_member's_sign": {"agree": 3, "disagree": 0}, "on_each_pair's_order": {"agree": 3, "disagree": 0}, "mean_difference": -0.0667, "mean_absolute_difference_as_percent_of_the_mean_size": 6.1, "mean_absolute_difference_in_changes_between_members_as_percent_of_their_mean_size": 1.5}, "rev-vdW-DF2 against r²SCAN+rVV10": {"on_each_member's_sign": {"agree": 3, "disagree": 0}, "on_each_pair's_order": {"agree": 3, "disagree": 0}, "mean_difference": 0.0233, "mean_absolute_difference_as_percent_of_the_mean_size": 5.8, "mean_absolute_difference_in_changes_between_members_as_percent_of_their_mean_size": 6.2}, "RPBE against r²SCAN+rVV10": {"on_each_member's_sign": {"agree": 3, "disagree": 0}, "on_each_pair's_order": {"agree": 3, "disagree": 0}, "mean_difference": 0.03, "mean_absolute_difference_as_percent_of_the_mean_size": 5.2, "mean_absolute_difference_in_changes_between_members_as_percent_of_their_mean_size": 5.8}}}]}